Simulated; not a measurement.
{"formula": "Gd2ZnO4", "space_group": "C2/m", "property": "infrared spectrum", "method": {"name": "r²SCAN, from the harmonic vibrations at Γ and the Born charges, with those charges from Berry phases, and with the electronic permittivity in HSE06", "program": "dft", "known_error": "In our tests of r²SCAN on 200 measured infrared and Raman lines of 41 crystals, half of the frequencies were within 1.6% and nine in ten within 7%, soft ones worst, but no intensity was compared with a measurement; none of those tests was on a magnet."}, "notes": ["By symmetry, the optical modes are 14Ag + 7Bg, seen in Raman spectra alone; and 6Au + 12Bu, seen in infrared spectra alone.", "Only a few kinds of bond are examined in naming a mode's motion, so it may also stretch others.", "The lines are at their harmonic, transverse frequencies. Stability away from Γ wasn't calculated. Intensities are areas, averaged over directions and for a mole of the formula as it's written. A relative one has the largest as 100, and is null where symmetry forbids the line. Brackets give the direction of the field that is absorbed. Only the main shares of the kinetic energy are given.", "The remaining notes are on the crystal's structure and ground state.", "The gap in r²SCAN is typically 20 to 30% too narrow, by our tests.", "r²SCAN can choose the wrong magnetic order, or give one to a crystal that really has none."], "caution": "Some of these results are doubtful; see the notes after them.", "structure": {"cell": {"a": 13.507, "b": 3.605, "c": 9.823, "beta": 120.53}, "sites": [["Gd", "4i", 0.1136, 0, 0.4515], ["Gd", "4i", 0.3444, 0, 0.1867], ["Zn", "4i", 0.3458, 0, 0.7865], ["O", "4i", 0.0796, 0, 0.6546], ["O", "4i", 0.2551, 0, 0.3655], ["O", "4i", 0.2966, 0, 0.9298], ["O", "4i", 0.4525, 0, 0.7212]], "relaxed_in": "r²SCAN", "starting_structure": "a guess, made by putting other elements into another crystal's structure, and relaxing or resizing it with learned potentials"}, "values": {"infrared_active_lines": 18, "strongest_line_cm-1": 210, "its_intensity_km_per_mol": 942, "total_intensity_km_per_mol": 4896, "highest_polar_longitudinal_frequency_cm-1": 740, "lines": [{"frequency_cm-1": 42, "symmetry": "Bg", "relative_intensity": null, "raman_active": true, "kinetic_energy": "Zn 78%, Gd 19%"}, {"frequency_cm-1": 58, "symmetry": "Au (∥ b)", "relative_intensity": 12, "raman_active": false, "kinetic_energy": "Zn 82%"}, {"frequency_cm-1": 79, "symmetry": "Ag", "relative_intensity": null, "raman_active": true, "kinetic_energy": "Gd 52%, Zn 45%"}, {"frequency_cm-1": 88, "symmetry": "Bg", "relative_intensity": null, "raman_active": true, "kinetic_energy": "Gd 71%, Zn 18%"}, {"frequency_cm-1": 89, "symmetry": "Ag", "relative_intensity": null, "raman_active": true, "kinetic_energy": "Gd 71%, Zn 25%"}, {"frequency_cm-1": 105, "symmetry": "Bu (⊥ b)", "relative_intensity": 0, "raman_active": false, "kinetic_energy": "Gd 53%, Zn 44%"}, {"frequency_cm-1": 107, "symmetry": "Bg", "relative_intensity": null, "raman_active": true, "kinetic_energy": "Gd 95%"}, {"frequency_cm-1": 108, "symmetry": "Au (∥ b)", "relative_intensity": 2, "raman_active": false, "kinetic_energy": "Gd 94%"}, {"frequency_cm-1": 132, "symmetry": "Ag", "relative_intensity": null, "raman_active": true, "kinetic_energy": "Gd 74%, Zn 17%"}, {"frequency_cm-1": 132, "symmetry": "Bu (⊥ b)", "relative_intensity": 0, "raman_active": false, "kinetic_energy": "Gd 61%, Zn 35%"}, {"frequency_cm-1": 173, "symmetry": "Ag", "relative_intensity": null, "raman_active": true, "kinetic_energy": "Gd 62%, Zn 28%"}, {"frequency_cm-1": 179, "symmetry": "Bu (⊥ b)", "relative_intensity": 9, "raman_active": false, "kinetic_energy": "Gd 77%, O 15%"}, {"frequency_cm-1": 209, "symmetry": "Ag", "relative_intensity": null, "raman_active": true, "kinetic_energy": "Gd 82%"}, {"frequency_cm-1": 210, "symmetry": "Au (∥ b)", "relative_intensity": 100, "raman_active": false, "kinetic_energy": "O 84%, Gd 16%"}, {"frequency_cm-1": 223, "symmetry": "Ag", "relative_intensity": null, "raman_active": true, "kinetic_energy": "Gd 42%, Zn 37%, O 21%"}, {"frequency_cm-1": 232, "symmetry": "Bu (⊥ b)", "relative_intensity": 37, "raman_active": false, "kinetic_energy": "Zn 44%, O 30%, Gd 26%"}, {"frequency_cm-1": 242, "symmetry": "Bg", "relative_intensity": null, "raman_active": true, "kinetic_energy": "O 93%"}, {"frequency_cm-1": 249, "symmetry": "Au (∥ b)", "relative_intensity": 11, "raman_active": false, "kinetic_energy": "O 95%"}, {"frequency_cm-1": 250, "symmetry": "Bu (⊥ b)", "relative_intensity": 51, "raman_active": false, "kinetic_energy": "O 81%, Gd 18%"}, {"frequency_cm-1": 257, "symmetry": "Ag", "relative_intensity": null, "raman_active": true, "kinetic_energy": "O 94%"}, {"frequency_cm-1": 291, "symmetry": "Bg", "relative_intensity": null, "raman_active": true, "kinetic_energy": "O 99%"}, {"frequency_cm-1": 295, "symmetry": "Bu (⊥ b)", "relative_intensity": 50, "raman_active": false, "kinetic_energy": "O 90%"}, {"frequency_cm-1": 312, "symmetry": "Ag", "relative_intensity": null, "raman_active": true, "kinetic_energy": "O 97%"}, {"frequency_cm-1": 323, "symmetry": "Bu (⊥ b)", "relative_intensity": 75, "raman_active": false, "kinetic_energy": "O 79%"}, {"frequency_cm-1": 336, "symmetry": "Ag", "relative_intensity": null, "raman_active": true, "kinetic_energy": "O 82%"}, {"frequency_cm-1": 347, "symmetry": "Bg", "relative_intensity": null, "raman_active": true, "kinetic_energy": "O 95%"}, {"frequency_cm-1": 369, "symmetry": "Au (∥ b)", "relative_intensity": 32, "raman_active": false, "kinetic_energy": "O 96%"}, {"frequency_cm-1": 372, "symmetry": "Bu (⊥ b)", "relative_intensity": 22, "raman_active": false, "kinetic_energy": "O 96%"}, {"frequency_cm-1": 410, "symmetry": "Ag", "relative_intensity": null, "raman_active": true, "kinetic_energy": "O 97%"}, {"frequency_cm-1": 413, "symmetry": "Bg", "relative_intensity": null, "raman_active": true, "kinetic_energy": "O 98%"}, {"frequency_cm-1": 421, "symmetry": "Au (∥ b)", "relative_intensity": 14, "raman_active": false, "kinetic_energy": "O 98%"}, {"frequency_cm-1": 439, "symmetry": "Ag", "relative_intensity": null, "raman_active": true, "kinetic_energy": "O 98%"}, {"frequency_cm-1": 492, "symmetry": "Bu (⊥ b)", "relative_intensity": 44, "raman_active": false, "kinetic_energy": "O 93%"}, {"frequency_cm-1": 520, "symmetry": "Bu (⊥ b)", "relative_intensity": 7, "raman_active": false, "kinetic_energy": "O 99%"}, {"frequency_cm-1": 580, "symmetry": "Ag", "relative_intensity": null, "raman_active": true, "kinetic_energy": "O 98%"}, {"frequency_cm-1": 617, "symmetry": "Bu (⊥ b)", "relative_intensity": 6, "raman_active": false, "kinetic_energy": "O 96%", "motion": "stretches Zn–O"}, {"frequency_cm-1": 621, "symmetry": "Ag", "relative_intensity": null, "raman_active": true, "kinetic_energy": "O 93%", "motion": "stretches Zn–O"}, {"frequency_cm-1": 669, "symmetry": "Bu (⊥ b)", "relative_intensity": 47, "raman_active": false, "kinetic_energy": "O 85%", "motion": "stretches Zn–O"}, {"frequency_cm-1": 683, "symmetry": "Ag", "relative_intensity": null, "raman_active": true, "kinetic_energy": "O 87%", "motion": "stretches Zn–O"}]}, "ground_state": {"method": "r²SCAN", "program": "dft", "energy_above_hull_meV_per_atom": 53, "magnetic_order": "antiferromagnetic", "kind_of_order_is_decided_in_this_method": false}, "notes_on_the_results": {"notes": ["The field's k-mesh was a little too coarse. So HSE06's response is corrected by half of the change that PBEsol shows from that mesh to a converged one, since HSE06's electronic permittivity changed by about that share in our tests. Uncorrected, the mean electronic permittivity is 3.66. In our tests HSE06's electronic permittivity was 5% below the measured one in MnO, and 7 to 25% below PBEsol+U's in four oxides.", "The Born charges, as means over directions and each element's atoms, are 3.74 for Gd, 1.93 for Zn and −2.35 for O. A line's dipole needn't follow from the mean Born charges, since their principal values run from 1.52 to 2.44 for Zn and from −3.18 to −1.66 for O.", "The remaining notes are on the crystal's structure and ground state.", "The magnetic order is undecided, since the lowest states are too close to rank with confidence."]}, "run_times": {"this_property": ["r²SCAN finite-difference Γ-point phonons with their ground state (28 atoms, 24 k-points, spin-polarised): 28 min on 16 vCPUs (AMD EPYC).", "r²SCAN single point with Berry-phase polarisation, 29 runs (28 atoms, 42 k-points, spin-polarised): 2.0 to 12 min each on 16 vCPUs, summing to 1.8 h.", "HSE06 single point (28 atoms, 8 k-points, spin-polarised): 44 s on 16 vCPUs (AMD EPYC).", "HSE06 DFPT permittivity and Born charges with their ground state (28 atoms, 8 k-points, spin-polarised): 32 min on 32 vCPUs (AMD EPYC).", "PBEsol single point (28 atoms, 24 k-points, spin-polarised): 18 s on 4 vCPUs (AMD EPYC).", "PBEsol single point (28 atoms, 96 k-points, spin-polarised): 21 s on 16 vCPUs (AMD EPYC).", "PBEsol single point with band energies, 3 runs (28 atoms, 96 k-points, spin-polarised): from 20 s (bands at 10 k-points) to 50 s (bands at 71 k-points) on 16 vCPUs (AMD EPYC), summing to 91 s.", "PBEsol DFPT permittivity and Born charges with their ground state, 2 runs (28 atoms, spin-polarised): 2.5 min (8 k-points) and 12 min (42 k-points, 128-point k-mesh for the field's response in a reduced basis) on 16 vCPUs (AMD EPYC).", "Together these used 58 vCPU-hours."]}}